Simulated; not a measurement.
{"formula": "YFe2P2", "space_group": "I4/mmm", "property": "magnetic ground state among collinear orders", "method": {"name": "r²SCAN", "program": "dft", "known_error": "On metals of V to Ni other than oxides and halides in our tests, it told rightly whether a magnet has a net moment or is an antiferromagnet in 82 of 96, made strong magnets' net moments 14% too large on average, and gave moments to 13 of 22 that have no magnetic order. Its competing phases and elements may have used any of our builds. Put on one zero, their energies agreed within 0.13 meV per atom in nine of ten, but about one magnetic run in fifty ended in another state."}, "notes": ["The moments are spins alone, and a site's is that within a sphere whose radius is about 0.4 of its atom's shortest bond.", "r²SCAN puts the magnetic metals Cr, Fe and Co too low in energy beside many of their compounds, so one that has been made can seem unstable, most of all where that element is among its competing phases.", "Plain r²SCAN's moments in the antiferromagnetic metals that we tested were about right where the measured ones are large, but 1 to 2 μB too high where those are about 2 μB or less. Plain r²SCAN also gives moments, small or large, to many metals that have no magnetic order.", "In square sheets of Fe in tetrahedra, r²SCAN gives moments that are too large, and often a gap. Real crystals with such sheets are mostly metals, with smaller moments or, as in FeSe and LiFeAs, no magnetic order."], "caution": "Some of these results are doubtful; see the notes after them.", "values": {"magnetic_order": "antiferromagnetic", "kind_of_order_is_decided_in_this_method": true, "net_moment_μB_per_formula_unit": 0.0, "site_moments_μB": {"Fe": [1.01, -1.01]}, "list_of_orders": [{"order": "the ground state's order (spins opposed in all of the Fe–Fe pairs at 2.68 Å and none at 4.76 Å)", "energy_meV_per_magnetic_atom": -3.4}, {"order": "no moments", "energy_meV_per_magnetic_atom": 0}, {"order": "spins opposed in none of the Fe–Fe pairs at 2.68 Å and all at 4.76 Å (1.4 μB on Fe)", "energy_meV_per_magnetic_atom": 219}]}, "structure": {"cell": {"a": 3.815, "c": 9.559}, "sites": [["Y", "2a", 0, 0, 0], ["Fe", "4d", 0, 0.5, 0.25], ["P", "4e", 0, 0, 0.3658]], "relaxed_in": "r²SCAN", "starting_structure": "a calculated one, made by putting other elements into a structure from the Materials Project or the Crystallography Open Database and relaxing it with the learned potential PET-OMat"}, "ground_state": {"method": "r²SCAN", "program": "dft", "energy_above_hull_meV_per_atom": 53}, "notes_on_the_results": {"notes": ["By their coarse meshes of k-points, the list's energies can be several meV off.", "Spins are opposed in all of the Fe–Fe pairs at 2.70 Å and in none at 3.82 Å. The spins form alternating (100) layers, 1.9 Å apart.", "This is the lowest state found from 18 collinear starts. The list's distances and energies, per Fe, are from rougher runs with fewer k-points, on the structure relaxed from parallel spins. With the two compared states relaxed and with the full k-points, this state lies 7.1 meV per Fe below the state without moments."]}}